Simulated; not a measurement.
{"formula": "AgCd2GaS4", "space_group": "Pmn2_1", "property": "relaxed structure and formation energy", "method": {"name": "r²SCAN", "program": "dft", "known_error": "On compounds other than oxides and halides in our tests, it missed measured formation enthalpies by 0.06 eV per atom and volumes by 1.6% on average. Its competing phases and elements may have used one too. Put on one zero, their energies agreed within 0.13 meV per atom in nine of ten, but about one magnetic run in fifty ended in another state."}, "notes": ["A learned potential took the relaxation's first steps, and DFT finished it. No distortion of lower symmetry was looked for, except any that an order of spins or orbitals brings, so the crystal may be unstable against one.", "The hull is built from a list of measured and predicted phases of these elements, in the same method. Most of those were relaxed by a learned potential and then loosely by DFT, which in a few left the potential's cell as it was.", "In our tests the cohesive energies of 22 transition metals missed by 0.4 eV per atom on average, and a compound carries its elements' errors in proportion.", "A label such as S1 counts that element's sites, in the structure's order.", "The formation energy is relative to fcc Ag, hcp Cd, α-Ga and orthorhombic S₈.", "Our list of phases has no other structure of this formula, so none was compared.", "r²SCAN puts Cu's and Ag's filled d levels too high, so such a compound's gap is typically 0.6 to 1.1 eV too narrow, and can close."], "structure": {"cell": {"a": 8.178, "b": 6.926, "c": 6.631}, "sites": [["Ag", "2a", 0, 0.1596, 0], ["Cd", "4b", 0.2472, 0.3239, 0.496], ["Ga", "2a", 0, 0.8228, 0.4998], ["S", "2a", 0, 0.1338, 0.6146], ["S", "2a", 0, 0.8201, 0.1557], ["S", "4b", 0.2324, 0.6749, 0.6125]], "relaxed_in": "r²SCAN", "before_relaxation": {"source": "a measured one from the Crystallography Open Database", "space_group": "Pmn2_1", "cell": {"a": 8.139, "b": 6.939, "c": 6.601}, "sites": [["Ag", "2a", 0, 0.161, 0], ["Cd", "4b", 0.2477, 0.3264, 0.4972], ["Ga", "2a", 0, 0.8257, 0.5002], ["S", "2a", 0, 0.1394, 0.6132], ["S", "2a", 0, 0.8222, 0.1461], ["S", "4b", 0.2357, 0.6725, 0.6132]]}}, "values": {"formation_energy_eV_per_atom": -0.723, "energy_above_hull_meV_per_atom": 0, "cohesive_energy_eV_per_atom": 3.18, "band_gap_eV": 1.59, "gap_is_direct": true, "least_direct_gap_eV": 1.59, "density_g_per_cm3": 4.69, "volume_Å3_per_atom": 23.47, "magnetic_order": "none", "dimensions_of_bonding": 3, "is_polar": true, "nearest_neighbours_Å": {"Ga–S": 2.28, "Cd–S": 2.53, "Ag–S": 2.56}, "neighbours": {"Ag": "4 S (1 at 2.56, 1 at 2.57 and 2 at 2.58 Å) [AgS₄ tetrahedron, angles 107 to 116°]", "Cd": "4 S (1 at 2.53, 1 at 2.54 and 2 at 2.55 Å) [CdS₄ tetrahedron]", "Ga": "4 S at 2.28 Å [GaS₄ tetrahedron]", "S1": "1 Ga at 2.28 Å, 2 Cd at 2.54 Å and 1 Ag at 2.56 Å", "S2": "1 Ga at 2.28 Å, 2 Cd at 2.53 Å and 1 Ag at 2.57 Å", "S3": "1 Ga at 2.28 Å, 2 Cd at 2.55 Å and 1 Ag at 2.58 Å"}, "shortest_distances_of_other_pairs_Å": {"Ag–Cd": 3.94}, "lowest_mixture_of_other_formulas": [{"formula": "CdS", "space_group": "P6_3mc", "share_of_atoms": 0.5, "formation_energy_eV_per_atom": -0.81, "structure_is_from": "the Materials Project"}, {"formula": "AgGaS2", "space_group": "I-42d", "share_of_atoms": 0.5, "formation_energy_eV_per_atom": -0.634, "structure_is_from": "the Materials Project"}], "energy_above_that_mixture_meV_per_atom": -1}, "measured": ["Measured at an unlisted temperature: a = 8.139 Å, b = 6.939 Å and c = 6.601 Å (Pervukhina et al., Acta Crystallographica E, 2005; COD 2205826). The relaxed volume is 0.8% larger. In the measured cell, the relaxed fractional coordinates put every atom within 0.06 Å of its measured place.", "Measured: band gap 2.28 eV (single crystal, 297 K, optical absorption edge).", "Measured: band gap 2.15 eV (300 K).", "Measured: density 4.726 g/cm³ (orthorhombic, X-ray density).", "Measured: density 4.7557 g/cm³ (orthorhombic, X-ray density).", "Measured: optical gap 2.15 eV (orthorhombic, 300 K).", "Measured: volume 23.30 Å³/atom (293 K, diffraction)."], "notes_on_the_results": {"notes": ["Through its 4 S, Ag shares corners with 8 Cd and 4 Ga. Through its 4 S, Cd shares corners with 4 Ag, 4 Cd (Cd–S–Cd 106 to 110°) and 4 Ga. Through its 4 S, Ga shares corners with 4 Ag and 8 Cd.", "The relaxed crystal is itself among the listed phases, one from the Materials Project, and the Materials Project or the COD lists a sample in its space group.", "No moments survive from a start with parallel spins.", "The band gap is direct, at Γ."]}, "run_times": {"relaxation_and_ground_state": ["r²SCAN single point, 2 runs (16 atoms): 18 s (36 k-points, spin-polarised) and 34 s (96 k-points) on 4 vCPUs (AMD EPYC).", "r²SCAN relaxation (16 atoms, 36 k-points, 4 steps): 7 s on 16 vCPUs (AMD EPYC).", "r²SCAN single point with band energies (16 atoms, 36 k-points, bands at 66 k-points): 12 s on 16 vCPUs (AMD EPYC).", "r²SCAN single point with band energies (16 atoms, 36 k-points, bands at 4 k-points): 18 s on 4 vCPUs (AMD EPYC).", "Together these used 9.7 vCPU-minutes."]}}